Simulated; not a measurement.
{"formula": "CoN", "space_group": "F-43m", "property": "magnetic ordering temperature, exchange couplings and magnons", "method": {"name": "r²SCAN linear response, with a classical Monte Carlo", "program": "The DFT code and UppASD 6.0.2"}, "notes": ["The spins are turned slightly, with all the electrons free to relax, and the energy is mapped on E = −Σ J e·e over pairs of unit vectors, so a positive J favours parallel spins.", "The model leaves out anisotropy, which can hold a collinear order against a small gain.", "The Curie–Weiss temperature is much rougher than an ordering temperature, and can have the wrong sign where couplings compete.", "A coupling's neighbours are the number of such pairs that an atom of its first site has, on average.", "The remaining notes are on the crystal's structure and ground state.", "r²SCAN can give a metal moments that are too large, or that the real one lacks, and can choose the wrong order.", "r²SCAN puts the magnetic metals Cr, Fe and Co too low in energy beside many of their compounds, so this crystal's energy above the hull may be too high."], "caution": "Some of these results are doubtful; see the notes after them.", "structure": {"cell": {"a": 4.252}, "sites": [["Co", "4a", 0, 0, 0], ["N", "4c", 0.25, 0.25, 0.25]], "relaxed_in": "r²SCAN", "starting_structure": "a calculated one from the Materials Project"}, "values": {"neel_temperature_K": null, "mean_field_temperature_K": null, "curie_weiss_temperature_K": -354, "model_keeps_the_order": false, "magnon_bandwidth_meV": null, "mean_spins_with_what_they_induce_μB": {"Co": 1.21}, "chief_couplings": [{"pair": "Co–Co", "distance_Å": 3.01, "neighbours": 12, "spins": "67% opposed", "J_meV": -12.7}, {"pair": "Co–Co", "distance_Å": 4.25, "neighbours": 4, "spins": "parallel", "J_meV": 11.1}, {"pair": "Co–Co", "distance_Å": 4.25, "neighbours": 2, "spins": "parallel", "J_meV": 3.4}, {"pair": "Co–Co", "distance_Å": 5.21, "neighbours": 8, "spins": "parallel", "J_meV": -5.1}, {"pair": "Co–Co", "distance_Å": 5.21, "neighbours": 16, "spins": "opposed", "J_meV": 0.5}, {"pair": "Co–Co", "distance_Å": 6.01, "neighbours": 4, "spins": "parallel", "J_meV": 2.5}, {"pair": "Co–Co", "distance_Å": 6.01, "neighbours": 8, "spins": "parallel", "J_meV": -0.6}, {"pair": "Co–Co", "distance_Å": 6.72, "neighbours": 8, "spins": "opposed", "J_meV": 1.5}, {"pair": "Co–Co", "distance_Å": 6.72, "neighbours": 16, "spins": "half opposed", "J_meV": -0.1}, {"pair": "Co–Co", "distance_Å": 7.36, "neighbours": 8, "spins": "parallel", "J_meV": 3.9}]}, "measured": ["Measurements find no magnetic order (quoted by Filippetti et al., arXiv:cond-mat/9808226, 1998)."], "ground_state": {"method": "r²SCAN", "program": "dft", "energy_above_hull_meV_per_atom": 119, "magnetic_order": "antiferromagnetic"}, "notes_on_the_results": {"notes": ["The state that began with all its spins parallel has moments of quite other sizes, and lies 37 meV per spin above this order in r²SCAN, which is far less than in the model. So its spins don't follow the model, and none of these values can be relied on.", "In this calculation it is a metal.", "All of one atom's couplings add up to: Co +76.2 meV. In such a sum each counts as positive where it favours this order. The model fades them out between 12 and 24 Å, and each sum is of the faded ones, though the chief couplings are given whole. Pairs that the crystal's symmetry relates have different couplings in this order, which no Heisenberg model on a rigid lattice would give. One cause may be that the order strains the cell, so that the pairs' lengths differ from those listed by up to 0.11 Å. The couplings are therefore averaged, and then add up to: Co +150 meV. In the model, parallel spins lie 121 meV per spin above this order, with the structure held.", "In the model this order is stable against every small turn, so no spiral, canting or other order lies lower. That is for the averaged couplings. With those that were calculated, a small turn lowers this order's energy markedly, so a canted state or another order may lie lower.", "In a classical Monte Carlo (UppASD) it orders at 473 K, against 582 K in mean field. Couplings that oppose this order cancel 42% of those that favour it. The Monte Carlo's figure is sensitive to errors in that share.", "Magnons, by UppASD's linear spin-wave theory without anisotropy: their band is 369 meV wide, and long waves travel at 110 km/s in the fastest direction. The long waves' speed in the slowest direction couldn't be settled. The higher magnons would be broadened by the electrons' spin flips.", "Since the couplings that were calculated leave this order far from stable, neither its ordering temperatures nor its magnons count as values.", "The response is on a k-mesh of 2,744 points, with a smearing of 0.1 eV.", "A metal's distant couplings converge slowly. In our test on 142 metals of up to 16 atoms, by the force theorem, a k-mesh 1.5 times as fine, with the couplings faded out by 36 Å, changed the mean-field temperature by a median 1%. It changed those stiffnesses and magnon speeds that we would give as values by a median 3%, and one in ten by over 14%, and it reversed the order's stability against small turns in 9 of the metals.", "The remaining notes are on the crystal's structure and ground state.", "In its magnetic order, a distortion strains the crystal by up to 1.9%, which is averaged out in the structure that is given."]}, "run_times": {"this_property": ["r²SCAN single point (4 atoms, 392 k-points, spin-polarised, light settings): 3 s on 4 vCPUs (AMD EPYC).", "r²SCAN single point with exchange couplings (4 atoms, 2,744 k-points, spin-polarised): 11 min on 4 vCPUs (Intel Xeon).", "UppASD, classical Heisenberg Monte Carlo temperature scan with the model's ground state and spin waves (2 spins and 2,998 couplings per cell, supercells of some thousands of spins): 12 min on 4 vCPUs (AMD EPYC).", "Together these used 91 vCPU-minutes."]}}